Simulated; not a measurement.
{"formula": "CaNi4O8", "space_group": "R-3m", "property": "effective masses", "method": {"name": "r²SCAN+U without spin–orbit coupling or phonons, as the bare bands' conductivity masses, averaged over each edge's carriers at 300 K", "program": "The DFT code and BoltzTraP2 26.3.1"}, "notes": ["A carrier's mass is the harmonic mean over directions.", "The distance to the next band is the least at one k-point, among the states within 0.1 eV of the edge.", "The masses are averaged over magnetic domains.", "The moments are held in their order, which a real crystal may have lost at 300 K. Another order, even of nearly the same energy, can halve or double a heavy mass.", "These masses can depend strongly on the U, and with the same U two codes differed by a quarter in one of our tests. Real carriers in such a crystal may hop as small polarons, which are left out.", "The remaining notes are on the crystal's structure and ground state.", "In our tests on oxides of divalent Mn or Ni, the gap in r²SCAN with a U was mostly too narrow, by up to 1.8 eV.", "r²SCAN+U can choose the wrong magnetic order, or give one to a crystal that really has none."], "caution": "Some of these results are doubtful; see the notes after them.", "values": {"electron_mass_mₑ": 2.3, "electron_masses_by_direction_mₑ": {"in the ab plane": 1.8, "along c": 5.7}, "electron_density_of_states_mass_mₑ": 5.2, "effective_density_of_conduction_states_at_300_K_per_cm3": 3e+20, "distance_to_the_next_conduction_band_of_its_spin_eV": 0.01, "hole_mass_mₑ": 3.5, "hole_masses_by_direction_mₑ": {"in the ab plane": 2.4, "along c": 46}, "hole_density_of_states_mass_mₑ": 6.6, "effective_density_of_valence_states_at_300_K_per_cm3": 4.3e+20, "distance_to_the_next_valence_band_of_its_spin_eV": 0.13}, "structure": {"cell": {"a": 5.662, "c": 16.746}, "sites": [["Ca", "3a", 0, 0, 0], ["Ni", "3b", 0, 0, 0.5], ["Ni", "9d", 0.5, 0, 0.5], ["O", "6c", 0, 0, 0.2233], ["O", "18h", 0.1557, 0.8443, 0.1073]], "relaxed_in": "r²SCAN+U (U = 2.4 eV on Ni)", "starting_structure": "a calculated one from the Materials Project"}, "ground_state": {"method": "r²SCAN+U", "program": "dft", "energy_above_hull_meV_per_atom": 24, "magnetic_order": "antiferromagnetic"}, "notes_on_the_results": {"notes": ["The gap of these bands, 0.63 eV, is well under HSE06's, 1.76, but HSE06 can overstate the gaps of such compounds, so either may be the nearer.", "The magnetic cell is twice as large as the crystal's primitive cell. That folds the bands, so the next band can be the same one, brought from another wavevector."], "on_the_method": {"known_error": "We have no test on magnets or on bands as narrow as its holes', whose masses depend strongly on the functional and the U, and whose real carriers often hop as small polarons."}}, "run_times": {"this_property": ["r²SCAN+U single point with band energies, 6 runs (26 atoms, 200 k-points, spin-polarised): from 88 s (bands at 1 k-point) to 15 min (bands at 320 k-points) on 16 vCPUs, summing to 36 min.", "BoltzTraP2, band interpolation and Boltzmann transport (26 atoms, 16 bands, 586 irreducible k-points): 9 s on 4 vCPUs (AMD EPYC).", "Together these used 9.6 vCPU-hours."]}}